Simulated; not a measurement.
{"formula": "PrCu2Si2", "space_group": "I4/mmm", "property": "orbital make-up of the electronic states", "method": {"name": "r²SCAN, with Löwdin's projections of the states", "program": "our DFT code", "known_error": "In our tests on 61 crystals, our DFT code and VASP agreed within 0.05 eV on a centre and 1 point on a share nine times in ten, but another choice of orbitals often changes a share by 10 to 60% of itself, and typically moves a centre by 0.1 eV, or by 0.3 for an early metal's d and 0.7 for a metal's p."}, "notes": ["Our DFT code projects the states on free atoms' orbitals, made orthogonal by Löwdin's method, and our own script averages over energy, so counts and shares are approximate.", "A shell's centre is the mean energy of the middle 80% of its filled states, over all its element's atoms, and its marks are the means around their 10% and 90% points. Its count includes its share of the bonds, so a formally empty shell has one too.", "Energies are from the Fermi level, and states are counted down to −12 eV, or −17 for Pr 5d and Si 3p. A shell may have gaps between its marks, so its centre is a mean and needn't be a level. Weight in a distant band can pull a mark far out, and the centre too.", "Densities of states are of both spins, and are converged to about 5%, except beside narrow peaks and in dips. Those at the Fermi level are averaged over about 0.1 eV, so beside a steep edge they take in its tail.", "The rest of the states lies in shells that aren't named, such as most elements' outer s, or in no orbital, as between the atoms. Most metals' empty p shells aren't projected on, so their neighbours' counts and shares take in part of that weight.", "The d shell of Pr is wide enough to take in part of the neighbours' states, so its weight in the filled states and at the Fermi level can be too high.", "The remaining notes are on the crystal's structure and ground state.", "Pr is calculated as trivalent, with its 4f electrons held in the core, so their moment and levels are left out. Its PAW file is pslibrary's, regenerated with an added f projector that was set by agreement with VASP."], "caution": "The crystal's structure or ground state is in some doubt; see the notes after the results.", "structure": {"cell": {"a": 4.094, "c": 9.901}, "sites": [["Pr", "2a", 0, 0, 0], ["Cu", "4d", 0, 0.5, 0.25], ["Si", "4e", 0, 0, 0.3777]], "relaxed_in": "r²SCAN", "starting_structure": "a calculated one from the Materials Project"}, "values": {"filled_shells": {"Pr 5d": {"electrons_per_atom": 2.5, "centre_eV": -2.8, "lower_mark_eV": -7.9, "upper_mark_eV": -0.5}, "Cu 3d": {"electrons_per_atom": 9.7, "centre_eV": -3.68, "lower_mark_eV": -4.6, "upper_mark_eV": -2.4}, "Si 3p": {"electrons_per_atom": 3.1, "centre_eV": -3.34, "lower_mark_eV": -6.3, "upper_mark_eV": -1.0}}, "states_at_the_fermi_level_per_eV_per_atom": 0.24, "mean_states_per_eV_per_atom_in_ranges_from_the_fermi_level": {"−1.5 to 0 eV": 0.42, "−0.3 to 0 eV": 0.28, "0 to 0.3 eV": 0.23, "0 to 1.5 eV": 0.22}, "shares_at_the_fermi_level_percent": {"Si 3p": 40, "Pr 5d": 33, "Cu 3d": 14, "the rest": 13}, "states_at_the_fermi_level_per_eV_per_atom_of_its_element": {"Pr 5d": 0.39, "Cu 3d": 0.087, "Si 3p": 0.24}}, "ground_state": {"method": "r²SCAN", "program": "our DFT code", "energy_above_hull_meV_per_atom": 0, "magnetic_order_without_4f_moments": "none"}, "notes_on_the_results": {"notes": ["Within 1.5 eV of the Fermi level the density of states, per eV and atom and averaged over about 0.1 eV, is highest (0.81) at −1.45 eV. It stays above half of that from −2.53 to −1.02 eV. Within 1.5 eV of the Fermi level it is lowest (0.14) at +0.50 eV.", "The remaining notes are on the crystal's structure and ground state.", "Learned potentials relaxed some other structures of this formula and put them higher, and DFT didn't calculate them, so one may still be lower."]}, "run_times": {"this_property": ["Our DFT code, r²SCAN single point with density of states (5 atoms, 9×9×9 k-mesh, 17×17×17 k-mesh for the density of states): 27 s on 4 vCPUs (AMD EPYC)."]}}